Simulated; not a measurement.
{"formula": "VGa", "space_group": "P4/mmm", "property": "surface energy and work function", "of": {"face": "(1 0 1)", "termination": "VGa, with VGa at 2.23 Å beneath it as cut"}, "method": {"name": "r²SCAN on a slab", "program": "dft", "known_error": "In our r²SCAN tests on four faces of Fe and Ni, work functions were 0.25 to 1.0 eV too low, and Fe's mean surface energy matched measurement; other magnets' are untested."}, "notes": ["The slab was started in the crystal's magnetic order, and no other was tried at the face.", "The surface stress is rough: in our test on one face of a metal, it went from 0.8 to 1.9 N/m with the mesh and the thickness.", "The moments are sizes, for each element's outermost atoms, however deep those lie. Each is within a sphere whose radius is about 0.4 of its atom's shortest bond, so a change in that bond at the face changes the value by that alone.", "The cut breaks 31.0 V–Ga (2.73 Å), 7.8 Ga–Ga (2.73 Å) and 7.8 V–V (2.73 Å) bonds per nm², for the two new faces together.", "The slab is bare and stoichiometric. A learned potential (PET-OMat) chose its cut and starting positions, from which r²SCAN relaxed it. A reconstruction may have been missed, and no other thickness was tried.", "The remaining notes are on the crystal's structure and ground state.", "r²SCAN can give a metal moments that are too large, or that the real one lacks, and can choose the wrong order.", "r²SCAN's large moments on V made several metals' volumes over 5% too large in our tests."], "caution": "The crystal's structure or ground state is in some doubt; see the notes after the results.", "values": {"surface_energy_J_per_m2": 1.29, "work_function_eV": 4.57, "tensile_surface_stress_averaged_over_directions_N_per_m": 2.5, "outer_atoms_move_out_from_slab_middle_A": {"V": -0.14, "Ga": 0.2}, "moment_within_spheres_of_topmost_atoms_μB": {"V": 1.94}, "their_moment_within_spheres_in_the_crystal_μB": {"V": 1.75}}, "structure": {"cell": {"a": 2.726, "c": 3.866}, "sites": [["V", "1a", 0, 0, 0], ["Ga", "1d", 0.5, 0.5, 0.5]], "relaxed_in": "r²SCAN", "starting_structure": "a calculated one from the Alexandria database", "slab": {"atoms": 20, "thickness_A": 11.1, "surface_cell": {"a": 4.73, "b": 5.45, "gamma": 90.0}}}, "ground_state": {"method": "r²SCAN", "program": "dft", "energy_above_hull_meV_per_atom": 0, "magnetic_order": "antiferromagnetic"}, "notes_on_the_results": {"notes": ["The remaining notes are on the crystal's structure and ground state.", "Learned potentials relaxed some other structures of this formula and put them higher, and DFT didn't calculate them, so one may still be lower."]}, "run_times": {"this_property": ["The learned potential PET-OMat, first guess at the structure, which DFT may not use (4 atoms): 8 s on 4 vCPUs (Intel Xeon).", "The learned potential PET-OMat, screening and relaxations of candidate slabs, 3 runs (at most 96 atoms): from 22 s (1 face) to 1.9 min (12 faces) on 16 vCPUs, summing to 2.7 min.", "r²SCAN relaxation in a fixed cell, 4 runs (spin-polarised, cell with vacuum): from 10 s (12 atoms, 100 k-points, 4 steps) to 29 s (32 atoms, 35 k-points, 5 steps) on 16 vCPUs (AMD EPYC), summing to 86 s.", "r²SCAN single point, 5 runs (spin-polarised): from 16 s (12 atoms, 225 k-points, cell with vacuum) to 41 s (8 atoms, 1,680 k-points) on 16 vCPUs, summing to 2.5 min.", "r²SCAN single point, 3 runs (4 atoms, spin-polarised): from 27 s (3,456 k-points) to 53 s (3,600 k-points) on 4 vCPUs (Intel Xeon), summing to 2.1 min.", "Together these used 1.9 vCPU-hours.", "These runs were for 4 cuts of its faces together."]}}